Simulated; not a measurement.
{"formula": "InGa2N3", "space_group": "Cmc2_1", "property": "point defect", "of": {"defect": "Mg on Ga's site"}, "method": {"name": "HSE06 supercell at one k-point, with the atoms held where r²SCAN left them after a search in PBEsol, and corrected for its size", "program": "VASP 6.6.1, with our DFT code for the band gap and the permittivities, and pydefect 0.10.1 for the correction", "known_error": "Only two deep acceptors' levels were checked, which were 0.06 and 0.13 eV deeper than measured; it binds localised holes less deeply than our study in r²SCAN, by up to 2 eV in the widest gaps."}, "notes": ["Charges from +1 to −1 were calculated, in a supercell of 72 atoms whose images lie 9.9 Å apart. There, at one mean-value k-point, away from Γ, VASP relaxed ten defect structures with PBEsol, and then, with r²SCAN, the best at each charge that the defect held. A relaxation stops, often at its first step in the second functional, once it is predicted to gain under 4 meV more in the first or 8 meV in the second, and that gain is counted. One that runs out of steps may have up to 50 meV left. The size correction (after Kumagai and Oba) uses a static permittivity of 10.6 to 12.0 by axis.", "Only the nearest neighbours are listed, so longer bonds may be left out.", "The remaining notes are on the crystal's structure and ground state.", "The gap in r²SCAN is typically 20 to 30% too narrow, by our tests."], "caution": "Some of these results are doubtful; see the notes after them.", "values": {"host_band_gap_eV": 2.16, "stable_charges": [0, -1], "further_charges_may_be_stable": true, "transition_levels": [{"charges": "0/-1", "above_valence_band_eV": null, "below_conduction_band_eV": null}]}, "structure": {"cell": {"a": 9.919, "b": 5.72, "c": 5.335}, "sites": [["In", "4a", 0, 0.1751, 0], ["Ga", "8b", 0.1705, 0.3366, 0.4968], ["N", "4a", 0, 0.1926, 0.5935], ["N", "8b", 0.1804, 0.3467, 0.1304]], "relaxed_in": "r²SCAN", "starting_structure": "a calculated one from the Materials Project"}, "ground_state": {"method": "r²SCAN", "program": "our DFT code", "energy_above_hull_meV_per_atom": 12, "magnetic_order": "none"}, "notes_on_the_results": {"notes": ["VASP then ran HSE06 on two of the defect's structures and on the perfect cell, with the atoms held. Those are the states that were stable in r²SCAN or might become so, and the hybrid hasn't tested any other charge. The valence-band top is the perfect cell's highest level, moved by r²SCAN's step from its k-point to the true top, and the gap of 2.2 eV is HSE06's by our DFT code.", "A carrier is widely spread in the hybrid. In so small a cell its exchange with itself and the size correction then make its level too deep, so that isn't settled. In our tests such acceptors came out 0.15 to 0.35 eV deeper than measured.", "As the Fermi level rises through the gap, the defect's charge goes from 0 to −1. (0/−1) isn't settled, and came out 0.13 eV above the valence-band top and 2.03 eV below the conduction-band bottom. No positive state was found to be stable in the gap (but no starting structure put a second hole into the first one's distortion).", "Counting from the valence-band top, the study from r²SCAN's energies, in the same gap, has (0/−1) at 0.13 eV. That study's energy at a charge of 0 isn't plain r²SCAN's, whose self-interaction tends to spread a carrier. The trapped hole's energy is taken from its orbital, as calculated in the same structure without that carrier.", "At a charge of −1, it has 4 N at 2.03 Å, where Ga had 4 N at 1.95 Å. At a charge of 0, with one unpaired electron and 50% of the atoms' spin on one N, it has 4 N at 2.01 to 2.19 Å, where Ga had 4 N at 1.95 Å.", "At a charge of 0 a carrier has a wide orbital, which in so small a cell gains up to 0.14 eV too much by exchange with itself, so it may be bound that much less."]}, "run_times": {"this_property": ["Our DFT code, r²SCAN single point (12 atoms, 72 k-points): 5 s on 4 vCPUs (Intel Xeon 6975P-C).", "Our DFT code, HSE06 single point (12 atoms, 90 k-points): 46 s on 16 vCPUs (AMD EPYC).", "Our DFT code, r²SCAN single point with band energies (12 atoms, 150 k-points, bands at 4 k-points): 10 s on 4 vCPUs (AMD EPYC 9R45).", "Our DFT code, r²SCAN DFPT Γ-point phonons, permittivity and Born charges with their ground state (12 atoms, 144 k-points, 576-point k-mesh for the density and further k-points of its own for the field's response): 6.2 min on 4 vCPUs (AMD EPYC).", "pydefect, finite-size charge corrections, 13 runs: 2 to 4 s each on 4 vCPUs (AMD EPYC), summing to 43 s.", "Its runs, timed or not, include those on the perfect crystal, and the semilocal search for the defect's structures."]}}